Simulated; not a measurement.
{"formula": "V12PdPt3", "space_group": "Pmmm", "property": "relaxed structure and formation energy", "method": {"name": "r²SCAN", "program": "dft", "known_error": "On magnetic metals in our tests, it missed measured formation enthalpies by 0.08 eV per atom and volumes by 2% on average. Its competing phases and elements may have used any of our builds. Put on one zero, their energies agreed within 0.13 meV per atom in nine of ten, but about one magnetic run in fifty ended in another state."}, "notes": ["A learned potential took the relaxation's first steps, and DFT finished it. No distortion of lower symmetry was looked for, except any that an order of spins or orbitals brings, so the crystal may be unstable against one.", "The values with spin–orbit coupling rest on a further run, with no atom moved and the spins started along c. All the others leave it out.", "The hull is built from a list of measured and predicted phases of these elements, in the same method. Most of those were relaxed by a learned potential and then loosely by DFT, which in a few left the potential's cell as it was.", "In our tests the cohesive energies of 22 transition metals missed by 0.4 eV per atom on average, and a compound carries its elements' errors in proportion.", "The states at the Fermi level are averaged over about 0.1 eV.", "A label such as V1 counts that element's sites, in the structure's order.", "The formation energy is relative to bcc V, fcc Pd (ferromagnetic in r²SCAN, unlike the real metal; the moments lower that metal by about 10 meV per Pd atom) and fcc Pt.", "Our list of phases has no other structure of this formula, so none was compared.", "r²SCAN can give a metal moments that are too large, or that the real one lacks, and can choose the wrong order."], "structure": {"cell": {"a": 4.793, "b": 4.791, "c": 9.59}, "sites": [["V", "2m", 0, 0.252, 0], ["V", "2n", 0, 0.2519, 0.5], ["V", "2s", 0.5, 0, 0.1252], ["V", "2s", 0.5, 0, 0.375], ["V", "4x", 0.2475, 0.5, 0.2509], ["Pd", "1f", 0.5, 0.5, 0], ["Pt", "1h", 0.5, 0.5, 0.5], ["Pt", "2q", 0, 0, 0.2495]], "relaxed_in": "r²SCAN", "before_relaxation": {"source": "a guess, made by putting other elements into another crystal's structure, and relaxing or resizing it with learned potentials", "space_group": "Pmmm", "cell": {"a": 4.794, "b": 4.795, "c": 9.59}, "sites": [["V", "2m", 0, 0.2483, 0], ["V", "2n", 0, 0.2499, 0.5], ["V", "2s", 0.5, 0, 0.1259], ["V", "2s", 0.5, 0, 0.3752], ["V", "4x", 0.2493, 0.5, 0.251], ["Pd", "1f", 0.5, 0.5, 0], ["Pt", "1h", 0.5, 0.5, 0.5], ["Pt", "2q", 0, 0, 0.2501]]}}, "values": {"formation_energy_eV_per_atom": -0.407, "energy_above_hull_meV_per_atom": 22, "cohesive_energy_eV_per_atom": 5.23, "band_gap_eV": 0.0, "states_at_fermi_level_per_eV_per_atom": 1.05, "unenhanced_sommerfeld_coefficient_mJ_per_K2_per_mol_of_atoms": 2.49, "density_g_per_cm3": 9.83, "volume_Å3_per_atom": 13.76, "magnetic_order": "antiferromagnetic", "kind_of_order_is_decided_in_this_method": true, "net_moment_μB_per_formula_unit": 0.0, "formation_energy_with_spin_orbit_eV_per_atom": -0.416, "band_gap_with_spin_orbit_eV": 0.0, "states_at_fermi_level_with_spin_orbit_per_eV_per_atom": 1.05, "dimensions_of_bonding": 3, "is_polar": false, "nearest_neighbours_Å": {"V–V": 2.37, "V–Pd": 2.67, "V–Pt": 2.67}, "neighbours": {"V1 and V3": "10 V (2 at 2.38 to 2.41 and 8 at 2.93 to 2.94 Å), 2 Pd at 2.67 to 2.68 Å and 2 Pt at 2.68 Å", "V2 and V4": "10 V (2 at 2.38 to 2.41 and 8 at 2.92 to 2.94 Å) and 4 Pt at 2.68 to 2.69 Å", "V5": "10 V (2 at 2.37 to 2.42 and 8 at 2.92 to 2.94 Å), 3 Pt (2 at 2.67 and 1 at 2.68 Å) and 1 Pd at 2.69 Å", "Pd": "12 V (4 at 2.67, 4 at 2.68 and 4 at 2.69 Å) [icosahedron]", "Pt1 and Pt2": "12 V at 2.67 to 2.69 Å [icosahedron]"}, "lowest_mixture_of_other_formulas": [{"formula": "V13Pt3", "space_group": "Fm-3", "share_of_atoms": 0.625, "formation_energy_eV_per_atom": -0.419, "structure_is_from": "our own calculations"}, {"formula": "V3Pt", "space_group": "Pm-3n", "share_of_atoms": 0.281, "formation_energy_eV_per_atom": -0.492, "structure_is_from": "the Materials Project"}, {"formula": "VPd2", "space_group": "Immm", "share_of_atoms": 0.094, "formation_energy_eV_per_atom": -0.314, "structure_is_from": "the Materials Project"}], "energy_above_that_mixture_meV_per_atom": 22}, "notes_on_the_results": {"notes": ["The relaxed crystal is itself among the listed phases, one built by analogy with a form of V₁₂PdGe₃."]}, "run_times": {"relaxation_and_ground_state": ["The learned potential PET-OMat, first guess at the structure, which DFT may not use (16 atoms): 9 s on 4 vCPUs (Intel Xeon).", "r²SCAN single point, 3 runs (16 atoms): from 17 s (196 k-points, light settings) to 25 s (48 k-points, spin-polarised) on 4 vCPUs (AMD EPYC), summing to 67 s.", "r²SCAN single point, 16 runs (spin-polarised): from 11 s (16 atoms, 196 k-points, light settings) to 81 s (32 atoms, 108 k-points, light settings) on 16 vCPUs (AMD EPYC), summing to 7.1 min.", "r²SCAN relaxation, 3 runs (16 atoms, 180 k-points, spin-polarised): from 22 s (4 steps) to 35 s (5 steps) on 16 vCPUs (AMD EPYC), summing to 83 s.", "r²SCAN single point with band energies (16 atoms, 448 k-points, bands at 195 k-points, spin-polarised): 86 s on 16 vCPUs (AMD EPYC).", "r²SCAN single point with density of states (16 atoms, 108 k-points, 864-point k-mesh for the density of states, spin-polarised): 47 s on 16 vCPUs (AMD EPYC).", "r²SCAN+SOC single point with density of states (16 atoms, 108 k-points, 864-point k-mesh for the density of states): 2.0 min on 16 vCPUs (AMD EPYC).", "Together these used 3.5 vCPU-hours."]}}